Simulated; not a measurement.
{"formula": "CuMg2F6", "space_group": "P4_2/mnm", "property": "relaxed structure and formation energy", "method": {"name": "r²SCAN", "program": "dft", "known_error": "On oxides and halides in our tests, it missed measured formation enthalpies by 0.07 eV per atom and volumes by 1% on average. Its competing phases and elements may have used any of our builds. Put on one zero, their energies agreed within 0.13 meV per atom in nine of ten, but about one magnetic run in fifty ended in another state."}, "notes": ["A learned potential took the relaxation's first steps, and DFT finished it. No distortion of lower symmetry was looked for, except any that an order of spins or orbitals brings, so the crystal may be unstable against one.", "The hull is built from a list of measured and predicted phases of these elements, in the same method. Most of those were relaxed by a learned potential and then loosely by DFT, which in a few left the potential's cell as it was.", "In our tests the cohesive energies of 22 transition metals missed by 0.4 eV per atom on average, and a compound carries its elements' errors in proportion.", "A label such as F1 counts that element's sites, in the structure's order.", "The formation energy is relative to fcc Cu, hcp Mg and F₂ molecules.", "Its gap is called direct or indirect in the zone of the magnetic cell, which is twice as large as the crystal's primitive cell and folds its bands.", "r²SCAN can choose the wrong magnetic order, or give one to a crystal that really has none."], "caution": "Some of these results are doubtful; see the notes after them.", "values": {"formation_energy_eV_per_atom": -3.142, "energy_above_hull_meV_per_atom": 25, "cohesive_energy_eV_per_atom": 4.54, "band_gap_eV": 1.11, "gap_is_direct": true, "least_direct_gap_eV": 1.11, "density_g_per_cm3": 3.81, "volume_Å3_per_atom": 10.94, "magnetic_order": "antiferromagnetic", "kind_of_order_is_decided_in_this_method": true, "net_moment_μB_per_formula_unit": 0.0, "dimensions_of_bonding": 3, "is_polar": false, "nearest_neighbours_Å": {"Cu–F": 1.93, "Mg–F": 1.94}, "neighbours": {"Cu": "6 F (2 at 1.93 and 4 at 2.07 Å) [CuF₆ octahedron, angles 78 to 102°]", "Mg": "6 F (2 at 1.94, 2 at 1.98 and 2 at 2.05 Å) [MgF₆ octahedron, angles 79 to 100°]", "F1": "1 Cu at 1.93 Å and 2 Mg at 2.05 Å", "F2": "2 Mg at 1.94 and 1.98 Å and 1 Cu at 2.07 Å"}, "shortest_distances_of_other_pairs_Å": {"Cu–Mg": 3.11, "Mg–Mg": 3.16}, "lowest_mixture_of_other_formulas": [{"formula": "MgF2", "space_group": "P4_2/mnm", "share_of_atoms": 0.667, "formation_energy_eV_per_atom": -3.835, "structure_is_from": "the Materials Project"}, {"formula": "CuF2", "space_group": "P2_1/c", "share_of_atoms": 0.333, "formation_energy_eV_per_atom": -1.833, "structure_is_from": "the Materials Project"}], "energy_above_that_mixture_meV_per_atom": 25}, "structure": {"cell": {"a": 4.581, "c": 9.387}, "sites": [["Cu", "2a", 0, 0, 0], ["Mg", "4e", 0, 0, 0.3317], ["F", "4f", 0.2982, 0.2982, 0], ["F", "8j", 0.2996, 0.2996, 0.3282]], "relaxed_in": "r²SCAN", "before_relaxation": {"source": "a calculated one from the Alexandria database", "space_group": "P4_2/mnm", "cell": {"a": 4.692, "c": 9.378}, "sites": [["Cu", "2a", 0, 0, 0], ["Mg", "4e", 0, 0, 0.3326], ["F", "4f", 0.3056, 0.3056, 0], ["F", "8j", 0.3015, 0.3015, 0.3297]]}}, "notes_on_the_results": {"notes": ["Through its 6 F, Cu shares edges with 2 Mg, and corners with 8 Mg. Through its 6 F, Mg shares edges with 1 Cu and 1 Mg, and corners with 4 Cu and 4 Mg (Mg–F–Mg 132°).", "Learned potentials relaxed some other structures of this formula and put them higher, and DFT didn't calculate them, so one may still be lower. The nearest is in space group Cmce, and is estimated to lie about 55 meV per atom higher.", "The relaxed crystal is itself among the listed phases, one from Alexandria.", "Without a U, the gap in r²SCAN of a compound with moments on an open d shell can be several times too narrow."]}, "run_times": {"relaxation_and_ground_state": ["The learned potential PET-MAD, first guess at the structure, which DFT may not use (18 atoms): 16 s on 4 vCPUs (AMD EPYC).", "r²SCAN single point, 7 runs (18 atoms): from 8 s (100 k-points, light settings) to 22 s (128 k-points, spin-polarised, light settings) on 4 vCPUs (AMD EPYC), summing to 99 s.", "r²SCAN single point, 6 runs (spin-polarised): from 10 s (36 atoms, 75 k-points, light settings) to 35 s (36 atoms, 96 k-points) on 16 vCPUs (AMD EPYC), summing to 1.7 min.", "r²SCAN relaxation (18 atoms, 100 k-points, spin-polarised, 6 steps): 13 s on 16 vCPUs (AMD EPYC).", "r²SCAN single point with band energies, 2 runs (36 atoms, 96 k-points, spin-polarised): 43 s (bands at 23 k-points) and 70 s (bands at 53 k-points) on 16 vCPUs (AMD EPYC).", "Together these used 68 vCPU-minutes."]}}